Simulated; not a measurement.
{"formula": "Na2Th(PO4)2", "space_group": "C2/c", "property": "orbital make-up of the electronic states", "method": {"name": "r²SCAN, with Löwdin's projections of the states", "program": "our DFT code", "known_error": "In our tests on 61 crystals, our DFT code and VASP agreed within 0.05 eV on a centre and 1 point on a share nine times in ten, but another choice of orbitals often changes a share by 10 to 60% of itself, and typically moves a centre by 0.1 eV, or by 0.3 for an early metal's d and 0.7 for a metal's p."}, "notes": ["Our DFT code projects the states on free atoms' orbitals, made orthogonal by Löwdin's method, and our own script averages over energy, so counts and shares are approximate.", "A shell's centre is the mean energy of the middle 80% of its filled states, over all its element's atoms, and its marks are the means around their 10% and 90% points. Its count includes its share of the bonds, so a formally empty shell has one too.", "What a shell has below the lowest energy that is counted, as in the 2s bands of N, O and F, is left out, so its count can be short.", "Energies are from the valence-band top, and states are counted down to −12 eV. A shell may have gaps between its marks, so its centre is a mean and needn't be a level. Weight in a distant band can pull a mark far out, and the centre too.", "The shares of the highest filled and the lowest empty state are means over any states that are degenerate with them. Those within 0.3 eV can differ, since a flatter band nearby can outweigh that state.", "In reality the 5f states of Th are much changed by spin–orbit coupling and by correlation, which are left out, so their figures are only a rough guide.", "The rest of the states lies in shells that aren't named, such as most elements' outer s, or in no orbital, as between the atoms. Most metals' empty p shells aren't projected on, so their neighbours' counts and shares take in part of that weight.", "The d shell of Th is wide enough to take in part of the neighbours' states, so its weight in the filled states can be too high.", "The f shell of Th is empty in the free atom, so its count is mixed in from other states, and its weight in the filled states depends much on the projection.", "r²SCAN puts the empty f levels of Th too low, so their share of the lowest empty states can be too high.", "These states are calculated without spin–orbit coupling, which would split Th 5f and Th 6d.", "The remaining notes are on the crystal's structure and ground state.", "The gap in r²SCAN is typically 20 to 30% too narrow, by our tests.", "With spin–orbit coupling a gap in r²SCAN is usually too narrow, so it needn't be nearer the real one than the gap without."], "caution": "The crystal's structure or ground state is in some doubt; see the notes after the results.", "values": {"filled_shells": {"Th 6d": {"electrons_per_atom": 1.4, "centre_eV": -3.54, "lower_mark_eV": -6.0, "upper_mark_eV": -1.0}, "Th 5f": {"electrons_per_atom": 0.6, "centre_eV": -2.13, "lower_mark_eV": -5.2, "upper_mark_eV": -0.4}, "P 3p": {"electrons_per_atom": 1.0, "centre_eV": -4.76, "lower_mark_eV": -5.4, "upper_mark_eV": -3.2}, "O 2p": {"electrons_per_atom": 5.0, "centre_eV": -2.41, "lower_mark_eV": -5.5, "upper_mark_eV": -0.4}}, "shares_within_0.3_eV_of_the_valence_band_top_percent": {"O 2p": 97, "Th 5f": 1, "the rest": 2}, "shares_within_0.3_eV_of_the_conduction_band_bottom_percent": {"Th 5f": 94, "O 2p": 2, "Th 6d": 2, "the rest": 2}, "shares_of_the_highest_filled_state_percent": {"O 2p": 98, "the rest": 1}, "shares_of_the_lowest_empty_state_percent": {"Th 5f": 95, "Th 6d": 1, "O 2p": 1, "the rest": 2}}, "structure": {"cell": {"a": 7.038, "b": 21.792, "c": 9.084, "beta": 111.24}, "sites": [["Na", "8f", 0.1072, 0.1891, 0.458], ["Na", "8f", 0.1262, 0.4372, 0.4954], ["Th", "4e", 0, 0.7029, 0.25], ["Th", "4e", 0, 0.9271, 0.25], ["P", "8f", 0.1798, 0.3106, 0.1495], ["P", "8f", 0.186, 0.0658, 0.1247], ["O", "8f", 0.0238, 0.3109, 0.4915], ["O", "8f", 0.035, 0.0809, 0.482], ["O", "8f", 0.1425, 0.1945, 0.9137], ["O", "8f", 0.1986, 0.2527, 0.2523], ["O", "8f", 0.2015, 0.0106, 0.233], ["O", "8f", 0.2088, 0.3687, 0.2491], ["O", "8f", 0.2219, 0.3785, 0.768], ["O", "8f", 0.2044, 0.4474, -0.0089]], "relaxed_in": "r²SCAN", "starting_structure": "a measured one from the Crystallography Open Database"}, "ground_state": {"method": "r²SCAN", "program": "our DFT code", "energy_above_hull_meV_per_atom": 0, "magnetic_order": "none"}, "notes_on_the_results": {"notes": ["The remaining notes are on the crystal's structure and ground state.", "The ground state's band edges weren't searched for again with spin–orbit coupling, so its gap with that may be too wide."]}, "run_times": {"this_property": ["Our DFT code, r²SCAN single point with density of states (52 atoms, 48 k-points, 567-point k-mesh for the density of states): 3.7 min on 16 vCPUs (AMD EPYC)."]}}